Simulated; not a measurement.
{"material": "Pm-3n Nb₃Te(110) on P4/mmm FePt(100)", "family": "joints between two conductors", "design": {"substrate": "FePt", "film": "Nb3Te", "fit": 1}, "method": "One abrupt interface between two stoichiometric slabs in vacuum, at 0 K, with the film strained to the substrate. Indices are on the axes of each space group's standard setting. Each crystal was relaxed beforehand in r²SCAN+rVV10 in VASP. The learned potential PET-MAD ranked its faces and endings, and with D3 chose the arrangement, and but for magnetic metals and some other magnets set the film's thinning and inner displacements and each slab's far face, which DFT holds as they are. r²SCAN+rVV10 in our DFT code (PAW, 480 eV, dipole correction) relaxed up to 6 Å on each side of the interface, and the same atoms of each slab alone, for up to three pairs of endings. The values are those of the pair with the highest work of separation less the cost of its two cuts, which is the potential's less what the bare slabs gain in DFT.", "check_against_measurements": {"summary": "The works were compared with published values for 30 pairs. The 6 pairs of solid elements, whose values rest on estimated surface energies, were 0.27 J/m² off (root mean square), but the 24 of a metal on a carbide, nitride or boride, mostly measured as liquid drops and then raised by 28% (the median by which the solid metals' calculated surface energies exceed their liquids' measured surface tensions), were 1.3 J/m² too high on average, and their differences hardly beat predicting none (1.15 against 1.26 J/m²). The work functions of 41 faces, nearly all of elements, were 0.31 eV off, and 0.11 eV too low on average. Works between other compounds, and the distance, are unchecked. About a fifth of the library was added after this comparison: most of its magnets, ordered alloys and semimetals, every crystal of over 24 atoms, and those with Pr, Nd or a noble gas.", "properties": {"work of separation": {"bar": "missed, with an error in a change of 1.18 J/m², against a bar of 0.45 and 1.44 for predicting no change", "least_change_taken_as_resolved": "1.45 J/m²"}, "contact potential": {"bar": "missed, with an error in a change of 0.41 eV, against a bar of 0.30 and 0.82 for predicting no change", "least_change_taken_as_resolved": "0.45 eV"}}}, "warnings": ["Nothing tests how far the two crystals would react in time, or whether this interface could be grown. Other faces, endings or oxygen contents can give very different values."], "substrate": {"formula": "FePt", "space_group": "P4/mmm", "lattice_lengths_A": [2.727, 2.727, 3.709], "face": "(100)", "cells_in_the_ending": 1, "outer_planes_before_relaxing": "Pt, Fe at 1.4 Å, Pt at 2.7 Å", "on_the_relaxed_bare_face": "each element's outermost atom lies at a depth of 0.0 Å for Pt and 1.2 Å for Fe", "bare_work_function_eV": 4.75}, "film": {"formula": "Nb3Te", "space_group": "Pm-3n", "lattice_lengths_A": [5.254, 5.254, 5.254], "face": "(110)", "cells_in_the_ending": 1, "outer_planes_before_relaxing": "Nb₂, Nb₂ at 0.9 Å, Nb₂ at 1.9 Å, Te₂ at 2.8 Å", "on_the_relaxed_bare_face": "each element's outermost atom lies at a depth of 0.0 Å for Nb and 2.7 Å for Te", "note": "The lattice lengths are the unstrained crystal's, and the bare levels the strained film's.", "bare_work_function_eV": 3.59}, "fit": "1 cell of Nb₃Te(110) on 4 of FePt(100), with [001] along [010], in 40.5 Å² and 72 atoms; the film is strained by +3.8% and −0.1% in the plane and −0.8% along its normal", "values": {"work_of_separation_J_per_m2": 4.79, "shortest_distance_across_A": 2.54, "contact_potential_eV": -1.16}, "standard_errors": {}, "definitions": {"work_of_separation_J_per_m2": "The energy to part the interface into two relaxed slabs, with the film still strained.", "shortest_distance_across_A": "The shortest distance between an atom of the substrate and one of the film.", "contact_potential_eV": "The film's work function less the substrate's, on the bare faces that join."}, "search": ["the learned potential PET-MAD, with D3's dispersion, relaxed 48 placings of 6 pairs of endings, and has a work of separation of 5.18 J/m² for this one", "FePt ends, before relaxing and in one cell of its face, in Pt, Fe at 1.4 Å, Pt at 2.7 Å", "Nb₃Te ends, before relaxing and in one cell of its face, in Nb₂, Nb₂ at 0.9 Å, Nb₂ at 1.9 Å, Te₂ at 2.8 Å", "FePt's (100) is (110) on the fcc-like axes that are often used for it", "the potential has no spin, and was given Cr in place of Fe", "in the search, ferromagnetic FePt kept its bulk's structure throughout"], "other_endings": ["in the same DFT with FePt ending in Fe, Pt at 1.4 Å, Fe at 2.7 Å, which ranks 0.46 J/m² behind: contact potential −0.39 eV and work of separation 4.02 J/m², with a bare work function of 3.98 eV for FePt and Nb–Fe nearest across (its joined cell's furthest atom, of Fe, moved 1.85 Å; less sure, for a rearranged joined cell and an unsettled relaxation)"], "bonding": "shortest distance across 2.54 Å (Nb–Pt, the film's atom first); contacts within 1.17 times their covalent radii and 0.7 Å of both atoms' shortest: Nb–Pt 24.7 per nm² at 2.54–2.83 Å, Nb–Fe 4.9 per nm² at 2.85 Å", "structure": {"cell_A": [[5.454, 0.0, 0.0], [0.0, 7.418, 0.0], [0.0, 0.0, 40.96]], "symbols": "Fe Pt Fe Pt Fe Pt Fe Pt Fe Pt Fe Pt Fe Pt Fe Pt Fe Pt Fe Pt Fe Pt Fe Pt Fe Pt Fe Pt Fe Pt Fe Pt Fe Pt Fe Pt Fe Pt Fe Pt Te Te Nb Nb Nb Nb Nb Nb Te Te Nb Nb Nb Nb Nb Nb Te Te Nb Nb Nb Nb Nb Nb Te Te Nb Nb Nb Nb Nb Nb", "substrate_atoms": 40, "positions_from_the_learned_potential_A": [[0.0, 0.0, 6.76], [1.36, 1.85, 8.12], [0.0, 0.0, 9.49], [1.36, 1.85, 10.85], [0.0, 0.0, 12.21], [1.36, 1.85, 13.58], [0.0, 0.0, 14.94], [1.36, 1.85, 16.31], [0.0, 0.0, 17.67], [1.36, 1.85, 19.03], [0.0, 3.71, 6.76], [1.36, 5.56, 8.12], [0.0, 3.71, 9.49], [1.36, 5.56, 10.85], [0.0, 3.71, 12.21], [1.36, 5.56, 13.58], [0.0, 3.71, 14.94], [1.36, 5.56, 16.31], [0.0, 3.71, 17.67], [1.36, 5.56, 19.03], [2.73, 0.0, 6.76], [4.09, 1.85, 8.12], [2.73, 0.0, 9.49], [4.09, 1.85, 10.85], [2.73, 0.0, 12.21], [4.09, 1.85, 13.58], [2.73, 0.0, 14.94], [4.09, 1.85, 16.31], [2.73, 0.0, 17.67], [4.09, 1.85, 19.03], [2.73, 3.71, 6.76], [4.09, 5.56, 8.12], [2.73, 3.71, 9.49], [4.09, 5.56, 10.85], [2.73, 3.71, 12.21], [4.09, 5.56, 13.58], [2.73, 3.71, 14.94], [4.09, 5.56, 16.31], [2.73, 3.71, 17.67], [4.09, 5.56, 19.03], [2.73, 0.01, 34.2], [5.45, 3.71, 34.2], [0.01, 0.82, 33.26], [2.73, 2.9, 33.26], [4.1, 5.57, 32.32], [1.37, 5.57, 32.32], [0.0, 2.73, 31.48], [2.73, 0.99, 31.48], [2.73, 3.72, 30.53], [0.01, 7.42, 30.53], [0.0, 4.64, 29.66], [2.73, 6.5, 29.66], [4.1, 1.86, 28.72], [1.37, 1.86, 28.71], [0.0, 6.49, 27.79], [2.73, 4.64, 27.79], [2.73, 0.0, 26.87], [0.01, 3.71, 26.87], [0.0, 0.93, 25.96], [2.73, 2.79, 25.96], [4.1, 5.57, 25.04], [1.37, 5.56, 25.04], [0.01, 2.86, 24.11], [2.73, 0.85, 24.11], [2.74, 3.81, 23.24], [0.0, 7.32, 23.24], [0.02, 4.69, 22.02], [2.72, 6.44, 22.02], [4.08, 1.85, 21.64], [1.36, 1.86, 21.65], [0.0, 7.21, 20.42], [2.73, 3.92, 20.42]], "relaxed_positions_A": [[0.0, 0.0, 6.76], [1.36, 1.85, 8.12], [0.0, 0.0, 9.49], [1.36, 1.85, 10.85], [0.0, 0.0, 12.21], [1.36, 1.85, 13.58], [-0.0, -0.0, 14.95], [1.36, 1.86, 16.29], [0.0, 0.04, 17.58], [1.37, 1.86, 19.08], [0.0, 3.71, 6.76], [1.36, 5.56, 8.12], [0.0, 3.71, 9.49], [1.36, 5.56, 10.85], [0.0, 3.71, 12.21], [1.36, 5.56, 13.58], [0.0, 3.71, 14.93], [1.36, 5.57, 16.3], [-0.0, 3.67, 17.69], [1.37, 5.57, 19.0], [2.73, 0.0, 6.76], [4.09, 1.85, 8.12], [2.73, 0.0, 9.49], [4.09, 1.85, 10.85], [2.73, 0.0, 12.21], [4.09, 1.85, 13.58], [2.73, -0.0, 14.93], [4.09, 1.86, 16.28], [2.73, 0.04, 17.69], [4.09, 1.86, 19.08], [2.73, 3.71, 6.76], [4.09, 5.56, 8.12], [2.73, 3.71, 9.49], [4.09, 5.56, 10.85], [2.73, 3.71, 12.21], [4.09, 5.56, 13.58], [2.73, 3.71, 14.95], [4.09, 5.56, 16.3], [2.73, 3.68, 17.58], [4.09, 5.57, 19.0], [2.73, 0.01, 34.23], [5.45, 3.72, 34.24], [0.01, 0.82, 33.3], [2.73, 2.9, 33.3], [4.1, 5.57, 32.35], [1.37, 5.57, 32.36], [0.0, 2.73, 31.52], [2.73, 0.99, 31.52], [2.73, 3.72, 30.57], [0.01, 7.42, 30.57], [0.0, 4.64, 29.69], [2.73, 6.5, 29.69], [4.1, 1.86, 28.75], [1.37, 1.86, 28.75], [0.0, 6.5, 27.82], [2.73, 4.64, 27.82], [2.73, 0.0, 26.91], [0.01, 3.71, 26.91], [0.0, 0.93, 26.0], [2.73, 2.79, 26.0], [4.09, 5.57, 25.06], [1.37, 5.57, 25.05], [0.0, 2.85, 24.15], [2.73, 0.86, 24.15], [2.73, 3.8, 23.26], [0.0, 7.33, 23.26], [0.0, 4.66, 22.05], [2.73, 6.47, 22.05], [4.09, 1.86, 21.68], [1.37, 1.86, 21.68], [0.0, 7.18, 20.42], [2.73, 3.96, 20.42]], "largest_force_eV_per_A": 0.042}, "run_times": ["structure search with the learned potential PET-MAD and D3 (72 atoms): 210 s on 16 vCPUs (AMD EPYC).", "r²SCAN+rVV10 relaxation of a slab in our DFT code, 7 runs (32 to 72 atoms): 41 to 1,546 s each on 16 vCPUs (AMD EPYC, Intel Xeon).", "r²SCAN+rVV10 single point of a slab in our DFT code, 5 runs (32 to 72 atoms): 39 to 301 s each on 16 vCPUs (AMD EPYC)."]}